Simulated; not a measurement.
{"formula": "RbK2ZnH5", "space_group": "I4/mcm", "property": "orbital make-up of the electronic states", "method": {"name": "r²SCAN, with Löwdin's projections of the states", "program": "our DFT code", "known_error": "In our tests on 61 crystals, our DFT code and VASP agreed within 0.05 eV on a centre and 1 point on a share nine times in ten, but another choice of orbitals often changes a share by 10 to 60% of itself, and typically moves a centre by 0.1 eV, or by 0.3 for an early metal's d and 0.7 for a metal's p."}, "notes": ["Our DFT code projects the states on free atoms' orbitals, made orthogonal by Löwdin's method, and our own script averages over energy, so counts and shares are approximate.", "A shell's centre is the mean energy of the middle 80% of its filled states, over all its element's atoms, and its marks are the means around their 10% and 90% points. Its count includes its share of the bonds, so a formally empty shell has one too.", "In our tests against measurement (in arXiv:1505.05245 and arXiv:2007.11150), r²SCAN put the d states of Zn and Cd 1.6 to 3.2 eV too high.", "The shares of the highest filled and the lowest empty state are means over any states that are degenerate with them. Those within 0.3 eV can differ, since a flatter band nearby can outweigh that state.", "These states are calculated without spin–orbit coupling, which would split Rb 4p.", "The remaining notes are on the crystal's structure and ground state.", "The gap in r²SCAN is typically 20 to 30% too narrow, by our tests."], "caution": "Some of these results are doubtful; see the notes after them.", "structure": {"cell": {"a": 7.545, "c": 11.351}, "sites": [["Rb", "4a", 0, 0, 0.25], ["K", "8h", 0.1785, 0.6785, 0], ["Zn", "4b", 0, 0.5, 0.25], ["H", "4c", 0, 0, 0], ["H", "16l", 0.1232, 0.6232, 0.3375]], "relaxed_in": "r²SCAN", "starting_structure": "a calculated one from the Alexandria database"}, "values": {"filled_shells": {"Rb 4p": {"electrons_per_atom": 6.0, "centre_eV": -10.34, "lower_mark_eV": -10.4, "upper_mark_eV": -10.3}, "K 3p": {"electrons_per_atom": 6.0, "centre_eV": -13.3, "lower_mark_eV": -13.4, "upper_mark_eV": -13.2}, "Zn 3d": {"electrons_per_atom": 10.0, "centre_eV": -5.61, "lower_mark_eV": -5.8, "upper_mark_eV": -4.8}, "H 1s": {"electrons_per_atom": 1.6, "centre_eV": -1.62, "lower_mark_eV": -5.2, "upper_mark_eV": -0.4}}, "shares_within_0.3_eV_of_the_valence_band_top_percent": {"H 1s": 86, "the rest": 13}, "shares_within_0.3_eV_of_the_conduction_band_bottom_percent": {"H 1s": 3, "the rest": 97}, "shares_of_the_highest_filled_state_percent": {"H 1s": 94, "the rest": 6}, "shares_of_the_lowest_empty_state_percent": {"H 1s": 1, "the rest": 99}}, "ground_state": {"method": "r²SCAN", "program": "our DFT code", "energy_above_hull_meV_per_atom": 0, "magnetic_order": "none"}, "notes_on_the_results": {"notes": ["Energies are from the valence-band top, and states are counted down to −12 eV, or −17 for Rb 4p, K 3p and Zn 3d. A shell may have gaps between its marks, so its centre is a mean and needn't be a level. Weight in a distant band can pull a mark far out, and the centre too.", "The highest energy at which Rb 4p holds most of the states is −10.28 eV, and the next band begins 4.45 eV above that. The highest energy at which K 3p holds most of the states is −13.13 eV, and the next band begins 2.70 eV above that.", "The rest of the states lies in shells that aren't named, such as most elements' outer s, or in no orbital, as between the atoms. At the conduction-band bottom it is so large that the named shells are a poor description. Most metals' empty p shells aren't projected on, so their neighbours' counts and shares take in part of that weight."]}, "run_times": {"this_property": ["Our DFT code, r²SCAN single point with density of states (18 atoms, 5×5×5 k-mesh, 10×10×10 k-mesh for the density of states): 23 s on 16 vCPUs (Intel Xeon)."]}}